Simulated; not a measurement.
{"formula": "Zr5Zn", "space_group": "Cmmm", "property": "orbital make-up of the electronic states", "method": {"name": "r²SCAN, with Löwdin's projections of the states", "program": "our DFT code", "known_error": "In our tests on 61 crystals, our DFT code and VASP agreed within 0.05 eV on a centre and 1 point on a share nine times in ten, but another choice of orbitals often changes a share by 10 to 60% of itself, and typically moves a centre by 0.1 eV, or by 0.3 for an early metal's d and 0.7 for a metal's p."}, "notes": ["Our DFT code projects the states on free atoms' orbitals, made orthogonal by Löwdin's method, and our own script averages over energy, so counts and shares are approximate.", "A shell's centre is the mean energy of the middle 80% of its filled states, over all its element's atoms, and its marks are the means around their 10% and 90% points. Its count includes its share of the bonds, so a formally empty shell has one too.", "In our tests against measurement (in arXiv:1505.05245 and arXiv:2007.11150), r²SCAN put the d states of Zn and Cd 1.6 to 3.2 eV too high.", "Energies are from the Fermi level, and states are counted down to −17 eV. A shell may have gaps between its marks, so its centre is a mean and needn't be a level. Weight in a distant band can pull a mark far out, and the centre too.", "Densities of states are of both spins, and are converged to about 5%, except beside narrow peaks and in dips. Those at the Fermi level are averaged over about 0.1 eV, so beside a steep edge they take in its tail.", "The rest of the states lies in shells that aren't named, such as most elements' outer s, or in no orbital, as between the atoms. Most metals' empty p shells aren't projected on, so their neighbours' counts and shares take in part of that weight."], "caution": "The crystal's structure or ground state is in some doubt; see the notes after the results.", "structure": {"cell": {"a": 4.426, "b": 13.385, "c": 4.356}, "sites": [["Zr", "2a", 0, 0, 0], ["Zr", "4i", 0, 0.3382, 0], ["Zr", "4j", 0, 0.1634, 0.5], ["Zn", "2c", 0.5, 0, 0.5]], "relaxed_in": "r²SCAN", "starting_structure": "a calculated one from the Alexandria database"}, "values": {"filled_shells": {"Zr 4d": {"electrons_per_atom": 3.2, "centre_eV": -1.35, "lower_mark_eV": -3.0, "upper_mark_eV": -0.3}, "Zn 3d": {"electrons_per_atom": 9.9, "centre_eV": -6.81, "lower_mark_eV": -6.9, "upper_mark_eV": -6.8}}, "states_at_the_fermi_level_per_eV_per_atom": 0.88, "mean_states_per_eV_per_atom_in_ranges_from_the_fermi_level": {"−1.5 to 0 eV": 1.18, "−0.3 to 0 eV": 0.98, "0 to 0.3 eV": 1.15, "0 to 1.5 eV": 1.05}, "shares_at_the_fermi_level_percent": {"Zr 4d": 85, "the rest": 15}, "states_at_the_fermi_level_per_eV_per_atom_of_its_element": {"Zr 4d": 0.89, "Zn 3d": 0.011}}, "ground_state": {"method": "r²SCAN", "program": "our DFT code", "energy_above_hull_meV_per_atom": 63, "magnetic_order": "none"}, "notes_on_the_results": {"notes": ["Within 1.5 eV of the Fermi level the density of states, per eV and atom and averaged over about 0.1 eV, is highest (1.37) at −0.50 eV. It stays above half of that from −2.38 to +1.43 eV, which reaches beyond those 1.5 eV. Within 1.5 eV of the Fermi level it is lowest (0.59) at the upper end of that range.", "The remaining notes are on the crystal's structure and ground state.", "Another structure of this formula, one from Alexandria in space group P4/mmm, lies 19 meV per atom below the crystal."]}, "run_times": {"this_property": ["Our DFT code, r²SCAN single point with density of states (6 atoms, 648 k-points, 3,840-point k-mesh for the density of states): 38 s on 16 vCPUs (Intel Xeon)."]}}